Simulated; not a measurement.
{"formula": "Cu2ScInO4", "space_group": "P-3m1", "property": "point defect", "of": {"defect": "Sn on In's site"}, "method": {"name": "r²SCAN supercell at one k-point, searched from several starting structures in PBEsol, corrected for its size, and set against HSE06's band edges", "program": "VASP 6.6.1, with our DFT code for the band edges and the permittivity, and pydefect 0.10.1 for the correction"}, "notes": ["Charges from +1 to −1 were calculated, in a supercell of 72 atoms whose images lie 9.8 Å apart. There, at one mean-value k-point, away from Γ, VASP relaxed ten defect structures with PBEsol, and then, with r²SCAN, the best at each charge that the defect held. A relaxation stops, often at its first step in the second functional, once it is predicted to gain under 4 meV more in the first or 8 meV in the second, and that gain is counted. One that runs out of steps may have up to 50 meV left. The size correction (after Kumagai and Oba) uses a static permittivity of 7.3 to 12.2 by axis.", "Only the nearest neighbours are listed, so longer bonds may be left out.", "The remaining notes are on the crystal's structure and ground state.", "r²SCAN binds monovalent Cu in oxides too weakly against divalent Cu and the metal, by about 0.1 eV for each Cu atom in our test against measurement. So it makes Cu₂O unstable against CuO and Cu, though the real one is stable.", "r²SCAN puts Cu's and Ag's filled d levels too high, so such a compound's gap is typically 0.8 to 1.5 eV too narrow, and can close."], "caution": "Some of these results are doubtful; see the notes after them.", "structure": {"cell": {"a": 3.26, "c": 11.46}, "sites": [["Cu", "2d", "1/3", "2/3", 0.2455], ["Sc", "1a", 0, 0, 0], ["In", "1b", 0, 0, 0.5], ["O", "2d", "1/3", "2/3", 0.0871], ["O", "2d", "1/3", "2/3", 0.4056]], "relaxed_in": "r²SCAN", "starting_structure": "a calculated one from the Open Quantum Materials Database"}, "values": {"host_band_gap_eV": 2.11, "stable_charges": [1, 0], "further_charges_may_be_stable": true, "transition_levels": [{"charges": "+1/0", "above_valence_band_eV": 2.04, "below_conduction_band_eV": 0.07, "kind": "shallow donor"}], "formation_energy_with_fermi_level_at_valence_band_top_eV": {"+1": -0.48, "0": 1.56}, "formation_energy_with_fermi_level_in_mid_gap_eV": 0.57, "growth_for_these_energies": {"favours_the_defect": "most", "chemical_potentials_from_elements_at_0_K_eV": {"Sn": -2.52, "In": -2.31}, "in_equilibrium_with": ["the phases into which the crystal would decompose, in its place", "elemental Cu", "solid CuO from the Materials Project", "solid In₂O₃ from the Materials Project", "solid SnO₂ from the Materials Project"]}}, "ground_state": {"method": "r²SCAN", "program": "our DFT code", "energy_above_hull_meV_per_atom": 19, "magnetic_order": "none"}, "notes_on_the_results": {"notes": ["Aligned by the mean electrostatic potential, HSE06's valence-band top lies 0.74 eV below r²SCAN's, and its conduction-band bottom 0.28 eV above r²SCAN's, whose gap is 1.09 eV with the supercell's settings. Unless it is said below, a deep level stays put while those edges move, so its depth changes by that edge's shift.", "The level (+1/0) is shallow: no deeper state of its electron was found by a search that began in PBEsol, and a hydrogen-like model with a calculated band mass of 0.52 free-electron masses binds it by roughly 0.067 eV.", "At a charge of +1, it has 6 O at 2.08 Å, where In had 6 O at 2.17 Å.", "These energies put the crystal 19 meV per atom above its competing phases of other formulas, which is within the functional's error, so it is taken as level with them, which narrows the chemical potentials' range or fixes them.", "At a charge of −1 the extra electrons spread widely from each of the search's usual starting structures that settled in PBEsol, whose conduction band lies too low. So four distorted starting structures were relaxed again at a k-point where that band lies 0.82 eV higher. None gave a settled structure with those electrons localised in the gap. A DX centre isn't ruled out.", "With the Fermi level at the valence-band top, the formation energy is 4.18 eV at a charge of −1. By these runs that charge is never stable, and in a larger cell the defect may not keep it.", "O₂ is taken as no richer than at 1000 K and 1 bar, and all else is at 0 K. With the Fermi level less than 0.48 eV above the valence-band top its energy is below zero, so it would form until it had pushed the Fermi level back."], "on_the_method": {"known_error": "Twenty donors' levels were 0.15 eV from measured ones on average, but the seven deeper than 0.1 eV were 0.4 off and the worst 1.4; formation energies were 0.5 eV off for Schottky and Frenkel pairs, nearly all in halides, and a like calculation of neutral oxygen vacancies was 0.8 eV off."}}, "run_times": {"this_property": ["Our DFT code, r²SCAN single point (8 atoms, 98 k-points): 5 s on 4 vCPUs (Intel Xeon).", "Our DFT code, HSE06 single point with band energies (8 atoms, 192 k-points, bands at 4 k-points): 53 s on 16 vCPUs (Intel Xeon).", "Our DFT code, r²SCAN single point with band energies (8 atoms, 225 k-points, bands at 4 k-points): 4 s on 4 vCPUs (Intel Xeon).", "Our DFT code, r²SCAN DFPT Γ-point phonons, permittivity and Born charges with their ground state (8 atoms, 192 k-points, further k-points of its own for the field's response): 23 s on 16 vCPUs (AMD EPYC).", "pydefect, finite-size charge corrections, 10 runs: 2 to 3 s each on 4 vCPUs (Intel Xeon), summing to 21 s.", "Its runs, timed or not, include those on the perfect crystal, and any on an element, but not those behind its hull of competing phases."]}}